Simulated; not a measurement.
{"material": "Pm-3m MgAg(100) on Fm-3m PaAs(100)", "family": "joints between two conductors", "design": {"substrate": "PaAs", "film": "MgAg", "fit": 1}, "method": "One abrupt interface between two stoichiometric slabs in vacuum, at 0 K, with the film strained to the substrate. Indices are on the axes of each space group's standard setting. Each crystal was relaxed beforehand in r²SCAN+rVV10 in VASP. The learned potential PET-MAD ranked its faces and endings, and with D3 chose the arrangement, and but for magnetic metals and some other magnets set the film's thinning and inner displacements and each slab's far face, which DFT holds as they are. r²SCAN+rVV10 in our DFT code (PAW, 480 eV, dipole correction) relaxed up to 6 Å on each side of the interface, and the same atoms of each slab alone, for up to three pairs of endings. The values are those of the pair with the highest work of separation less the cost of its two cuts, which is the potential's less what the bare slabs gain in DFT.", "check_against_measurements": {"summary": "The works were compared with published values for 30 pairs. The 6 pairs of solid elements, whose values rest on estimated surface energies, were 0.27 J/m² off (root mean square), but the 24 of a metal on a carbide, nitride or boride, mostly measured as liquid drops and then raised by 28% (the median by which the solid metals' calculated surface energies exceed their liquids' measured surface tensions), were 1.3 J/m² too high on average, and their differences hardly beat predicting none (1.15 against 1.26 J/m²). The work functions of 41 faces, nearly all of elements, were 0.31 eV off, and 0.11 eV too low on average. Works between other compounds, and the distance, are unchecked. About a fifth of the library was added after this comparison: most of its magnets, ordered alloys and semimetals, every crystal of over 24 atoms, and those with Pr, Nd or a noble gas.", "properties": {"work of separation": {"bar": "missed, with an error in a change of 1.18 J/m², against a bar of 0.45 and 1.44 for predicting no change", "least_change_taken_as_resolved": "1.45 J/m²"}, "contact potential": {"bar": "missed, with an error in a change of 0.41 eV, against a bar of 0.30 and 0.82 for predicting no change", "least_change_taken_as_resolved": "0.45 eV"}}}, "warnings": ["Nothing tests how far the two crystals would react in time, or whether this interface could be grown. Other faces, endings or oxygen contents can give very different values."], "substrate": {"formula": "PaAs", "space_group": "Fm-3m", "lattice_lengths_A": [5.767, 5.767, 5.767], "face": "(100)", "cells_in_the_ending": 1, "outer_planes_before_relaxing": "PaAs, PaAs at 2.9 Å", "on_the_relaxed_bare_face": "each element's outermost atom lies at a depth of 0.0 Å for As and 0.4 Å for Pa", "bare_work_function_eV": 3.32}, "film": {"formula": "MgAg", "space_group": "Pm-3m", "lattice_lengths_A": [3.286, 3.286, 3.286], "face": "(100)", "cells_in_the_ending": 1, "outer_planes_before_relaxing": "Ag, Mg at 1.6 Å", "on_the_relaxed_bare_face": "each element's outermost atom lies at a depth of 0.0 Å for Ag and 1.6 Å for Mg", "note": "The lattice lengths are the unstrained crystal's, and the bare levels the strained film's.", "bare_work_function_eV": 4.12}, "fit": "8 cells of MgAg(100) on 5 of PaAs(100), with [01-1] along [01-3], in 83.2 Å² and 104 atoms; the film is strained by −1.9% and −1.9% in the plane and +3.0% along its normal", "values": {"work_of_separation_J_per_m2": 1.52, "shortest_distance_across_A": 2.6, "contact_potential_eV": 0.8}, "standard_errors": {}, "definitions": {"work_of_separation_J_per_m2": "The energy to part the interface into two relaxed slabs, with the film still strained.", "shortest_distance_across_A": "The shortest distance between an atom of the substrate and one of the film.", "contact_potential_eV": "The film's work function less the substrate's, on the bare faces that join."}, "search": ["the learned potential PET-MAD, with D3's dispersion, relaxed 32 placings of 2 pairs of endings, and has a work of separation of 1.69 J/m² for this one", "PaAs ends, before relaxing and in one cell of its face, in PaAs, PaAs at 2.9 Å", "MgAg ends, before relaxing and in one cell of its face, in Ag, Mg at 1.6 Å"], "other_endings": ["in the same DFT with MgAg ending in Mg, Ag at 1.6 Å, which ranks 0.26 J/m² behind: contact potential +0.06 eV and work of separation 1.26 J/m², with a bare work function of 3.37 eV for MgAg and Mg–As nearest across (its joined cell's furthest atom, of Mg, moved 0.47 Å)"], "bonding": "shortest distance across 2.60 Å (Ag–As, the film's atom first); contacts within 1.17 times their covalent radii and 0.7 Å of both atoms' shortest: Ag–As 7.2 per nm² at 2.60–2.92 Å, Ag–Pa 9.6 per nm² at 2.96–3.58 Å", "structure": {"cell_A": [[4.078, 8.156, 0.0], [-8.156, 4.078, 0.0], [0.0, 0.0, 36.0]], "symbols": "Pa As Pa As Pa As Pa As Pa As Pa As Pa As Pa As Pa As Pa As Pa As Pa As Pa As Pa As Pa As Pa As Pa As Pa As Pa As Pa As Mg Ag Mg Ag Mg Ag Mg Ag Mg Ag Mg Ag Mg Ag Mg Ag Mg Ag Mg Ag Mg Ag Mg Ag Mg Ag Mg Ag Mg Ag Mg Ag Mg Ag Mg Ag Mg Ag Mg Ag Mg Ag Mg Ag Mg Ag Mg Ag Mg Ag Mg Ag Mg Ag Mg Ag Mg Ag Mg Ag Mg Ag Mg Ag", "substrate_atoms": 40, "positions_from_the_learned_potential_A": [[-2.03, 6.09, 6.89], [-4.07, 4.05, 6.52], [-4.07, 4.08, 9.52], [-2.03, 6.12, 9.63], [-2.03, 6.14, 12.48], [-4.07, 4.09, 12.38], [-4.09, 4.15, 15.18], [-2.0, 6.12, 15.45], [-2.03, 10.17, 6.89], [-4.07, 8.13, 6.52], [-4.07, 8.16, 9.52], [-2.03, 10.2, 9.63], [-2.04, 10.21, 12.44], [-4.08, 8.16, 12.4], [-4.0, 8.2, 15.21], [-1.99, 10.24, 15.34], [-6.11, 6.09, 6.89], [-4.07, 12.2, 6.52], [-8.15, 4.08, 9.52], [-6.11, 6.12, 9.63], [-6.1, 6.13, 12.49], [-8.15, 4.1, 12.4], [4.04, 8.15, 15.22], [-6.11, 6.15, 15.48], [2.05, 6.09, 6.89], [0.0, 4.05, 6.52], [0.01, 4.08, 9.52], [2.05, 6.12, 9.63], [2.06, 6.13, 12.45], [0.01, 4.09, 12.39], [0.0, 4.04, 15.2], [2.01, 6.09, 15.35], [-2.03, 2.02, 6.89], [0.0, 8.13, 6.52], [0.01, 8.16, 9.52], [-2.03, 2.04, 9.63], [-2.02, 2.05, 12.48], [0.01, 8.17, 12.39], [0.02, 8.17, 15.2], [-2.08, 2.08, 15.46], [3.7, 7.72, 29.48], [-2.41, 10.78, 27.88], [3.71, 7.72, 26.17], [-2.41, 10.77, 24.52], [3.71, 7.72, 22.83], [-2.4, 10.73, 21.12], [3.74, 7.75, 19.48], [-2.49, 10.78, 17.82], [1.67, 3.64, 29.48], [-4.45, 6.7, 27.88], [1.67, 3.64, 26.17], [-4.45, 6.7, 24.52], [1.67, 3.64, 22.83], [-4.51, 6.7, 21.18], [1.69, 3.69, 19.42], [-4.45, 6.59, 17.82], [-3.43, 8.74, 29.48], [-1.39, 7.72, 27.88], [-3.43, 8.74, 26.17], [-1.39, 7.72, 24.52], [-3.43, 8.74, 22.83], [-1.4, 7.73, 21.16], [-3.48, 8.72, 19.45], [-1.59, 7.59, 17.8], [-0.37, 9.76, 29.48], [1.67, 8.74, 27.88], [-0.37, 9.75, 26.17], [1.67, 8.74, 24.52], [-0.37, 9.76, 22.83], [1.65, 8.74, 21.15], [-0.4, 9.67, 19.36], [1.85, 8.81, 17.79], [-5.47, 4.66, 29.48], [-3.43, 3.64, 27.88], [-5.47, 4.66, 26.17], [-3.43, 3.64, 24.52], [-5.47, 4.66, 22.83], [-3.46, 3.57, 21.17], [-5.48, 4.6, 19.46], [-3.33, 3.62, 17.99], [-2.41, 5.68, 29.48], [-0.37, 4.66, 27.88], [-2.41, 5.68, 26.17], [-0.37, 4.66, 24.52], [-2.41, 5.68, 22.83], [-0.34, 4.71, 21.17], [-2.49, 5.68, 19.63], [-0.46, 4.71, 18.03], [0.65, 6.7, 29.48], [2.69, 5.68, 27.88], [0.65, 6.7, 26.17], [2.69, 5.68, 24.52], [0.65, 6.7, 22.83], [2.66, 5.71, 21.11], [0.66, 6.8, 19.4], [2.75, 5.77, 17.81], [-1.39, 2.62, 29.48], [0.65, 1.6, 27.88], [-1.39, 2.62, 26.17], [0.65, 1.6, 24.52], [-1.39, 2.62, 22.83], [0.71, 1.61, 21.17], [-1.32, 2.61, 19.58], [0.62, 1.66, 17.81]], "relaxed_positions_A": [[-2.03, 6.09, 6.89], [-4.07, 4.05, 6.52], [-4.07, 4.08, 9.52], [-2.03, 6.12, 9.63], [-2.02, 6.13, 12.48], [-4.06, 4.09, 12.41], [-4.07, 4.15, 15.26], [-1.99, 6.12, 15.46], [-2.03, 10.17, 6.89], [-4.07, 8.13, 6.52], [-4.07, 8.16, 9.52], [-2.03, 10.2, 9.63], [-2.03, 10.21, 12.44], [-4.07, 8.16, 12.41], [-4.0, 8.19, 15.27], [-1.99, 10.24, 15.33], [-6.11, 6.09, 6.89], [-4.07, 12.2, 6.52], [-8.15, 4.08, 9.52], [-6.11, 6.12, 9.63], [-6.1, 6.13, 12.49], [-8.14, 4.09, 12.41], [4.05, 8.15, 15.27], [-6.1, 6.14, 15.5], [2.05, 6.09, 6.89], [0.0, 4.05, 6.52], [0.01, 4.08, 9.52], [2.05, 6.12, 9.63], [2.06, 6.12, 12.45], [0.01, 4.09, 12.41], [0.01, 4.05, 15.27], [2.03, 6.09, 15.33], [-2.03, 2.02, 6.89], [0.0, 8.13, 6.52], [0.01, 8.16, 9.52], [-2.03, 2.04, 9.63], [-2.02, 2.05, 12.48], [0.01, 8.17, 12.4], [0.03, 8.17, 15.25], [-2.07, 2.07, 15.45], [3.69, 7.71, 29.53], [-2.42, 10.77, 27.94], [3.69, 7.71, 26.23], [-2.42, 10.77, 24.58], [3.69, 7.71, 22.88], [-2.41, 10.72, 21.2], [3.73, 7.72, 19.51], [-2.49, 10.8, 17.82], [1.65, 3.63, 29.53], [-4.46, 6.69, 27.94], [1.65, 3.63, 26.23], [-4.46, 6.69, 24.58], [1.66, 3.63, 22.88], [-4.52, 6.7, 21.24], [1.68, 3.69, 19.49], [-4.45, 6.57, 17.87], [-3.44, 8.73, 29.53], [-1.4, 7.71, 27.94], [-3.44, 8.73, 26.23], [-1.4, 7.71, 24.58], [-3.44, 8.73, 22.88], [-1.4, 7.73, 21.23], [-3.49, 8.73, 19.47], [-1.6, 7.56, 17.82], [-0.39, 9.75, 29.53], [1.65, 8.73, 27.94], [-0.38, 9.75, 26.23], [1.66, 8.73, 24.58], [-0.38, 9.75, 22.88], [1.64, 8.72, 21.23], [-0.41, 9.66, 19.41], [1.84, 8.82, 17.8], [-5.48, 4.65, 29.53], [-3.44, 3.63, 27.94], [-5.48, 4.65, 26.23], [-3.44, 3.63, 24.58], [-5.48, 4.65, 22.88], [-3.46, 3.57, 21.24], [-5.49, 4.58, 19.53], [-3.32, 3.63, 18.09], [-2.43, 5.67, 29.53], [-0.38, 4.65, 27.94], [-2.42, 5.67, 26.23], [-0.38, 4.65, 24.58], [-2.42, 5.67, 22.88], [-0.35, 4.7, 21.24], [-2.5, 5.69, 19.7], [-0.5, 4.67, 18.12], [0.63, 6.69, 29.53], [2.67, 5.67, 27.94], [0.64, 6.69, 26.23], [2.67, 5.67, 24.58], [0.64, 6.69, 22.88], [2.66, 5.7, 21.2], [0.65, 6.79, 19.44], [2.73, 5.73, 17.82], [-1.41, 2.61, 29.53], [0.64, 1.59, 27.94], [-1.4, 2.61, 26.23], [0.64, 1.59, 24.58], [-1.4, 2.61, 22.88], [0.69, 1.6, 21.23], [-1.33, 2.58, 19.66], [0.63, 1.65, 17.86]], "largest_force_eV_per_A": 0.017}, "run_times": ["structure search with the learned potential PET-MAD and D3 (104 atoms): 142 s on 16 vCPUs (AMD EPYC).", "r²SCAN+rVV10 relaxation of a slab in our DFT code, 3 runs (40 to 104 atoms): 189 to 1,417 s each on 16 vCPUs (AMD EPYC, Intel Xeon).", "r²SCAN+rVV10 single point of a slab in our DFT code, 3 runs (40 to 104 atoms): 197 to 1,286 s each on 16 vCPUs (AMD EPYC).", "r²SCAN+rVV10 relaxation of a slab in our DFT code, 2 runs (64 atoms): 39 to 54 s each on 16 vCPUs (AMD EPYC).", "r²SCAN+rVV10 single point of a slab in our DFT code, 2 runs (64 atoms): 38 to 74 s each on 16 vCPUs (AMD EPYC)."]}